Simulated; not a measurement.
{"formula": "Cd2Sn2SbP3", "space_group": "C2", "property": "Seebeck coefficient against doping and temperature", "of": {"carriers": "holes"}, "method": {"name": "Boltzmann equation at a constant relaxation time, on HSE06's bands with spin–orbit coupling, as our own script fitted them to its levels and r²SCAN's", "program": "The DFT code and BoltzTraP2 26.3.1", "known_error": "In our tests on 16 doped crystals with gaps under 1 eV in r²SCAN, it missed 66 measured coefficients by 20 μV/K in the median, and nine in ten by under 70."}, "notes": ["BoltzTraP2 interpolated the bands from 369 k-points that symmetry leaves distinct, and misses further points near the edges by about 2 meV.", "Each mass is that of one parabolic band with as many holes and the same conductivity or Seebeck coefficient. Those are of the holes alone, and count the undoped crystal's own among them.", "The values without an axis are for grains of all orientations side by side. In so low a symmetry the axes are the conductivity's principal ones, which are found anew at each doping and temperature.", "While one sign of carrier conducts, the coefficient depends on how the relaxation time changes with energy, and not on its length. The second set of values has scattering in proportion to the density of states, which in doped crystals missed measurements by more, nearly always falling short, and sometimes had the wrong sign.", "Doping only moves the Fermi level in the static crystal's bands, which is crude at 10²¹ per cm³. Phonon drag and polarons are left out, and whether the crystal can be so doped or so heated isn't calculated."], "caution": "Some of these results are doubtful; see the notes after them.", "structure": {"cell": {"a": 13.273, "b": 6.029, "c": 6.097, "beta": 116.65}, "sites": [["Cd", "4c", 0.1358, 0, 0.8632], ["Sn", "4c", 0.1286, 0.5332, 0.3909], ["Sb", "2a", 0, 0.2603, 0], ["P", "2b", 0, 0.7672, 0.5], ["P", "4c", 0.2505, 0.2739, 0.7393]], "relaxed_in": "r²SCAN+rVV10", "starting_structure": "a calculated one from the Open Quantum Materials Database"}, "values": {"net_doping_per_cm3": [1e+18, 1e+19, 1e+20, 1e+21], "seebeck_coefficient_microvolt_per_K": {"300 K": [415, 239, 110, 44], "600 K": [562, 368, 197, 84], "900 K": [568, 446, 261, 117]}, "seebeck_coefficient_with_scattering_by_density_of_states_microvolt_per_K": {"300 K": [287, 122, 49, 13], "600 K": [432, 245, 101, 26], "900 K": [-208, 304, 153, 42]}, "seebeck_coefficient_by_axis_microvolt_per_K": {"best conducting": {"300 K": [393, 223, 110, 43], "600 K": [554, 362, 196, 82], "900 K": [572, 442, 259, 114]}, "second": {"300 K": [432, 251, 108, 44], "600 K": [564, 369, 194, 85], "900 K": [565, 445, 260, 117]}, "third": {"300 K": [435, 253, 114, 45], "600 K": [571, 376, 202, 87], "900 K": [565, 453, 267, 120]}}, "conductivity_over_relaxation_time_1e18_per_ohm_m_s": {"300 K": [0.067, 0.63, 5.4, 43], "600 K": [0.055, 0.54, 5.1, 42], "900 K": [0.052, 0.49, 4.7, 40]}, "conductivity_over_relaxation_time_by_axis_1e18_per_ohm_m_s": {"best conducting": {"300 K": [0.093, 0.82, 6.5, 52], "600 K": [0.068, 0.67, 6.1, 50], "900 K": [0.063, 0.59, 5.6, 47]}, "second": {"300 K": [0.061, 0.6, 5.5, 42], "600 K": [0.054, 0.53, 5.0, 41], "900 K": [0.051, 0.48, 4.6, 38]}, "third": {"300 K": [0.047, 0.46, 4.4, 37], "600 K": [0.043, 0.43, 4.1, 36], "900 K": [0.043, 0.4, 3.9, 34]}}, "undoped_seebeck_coefficient_microvolt_per_K": {"600 K": -463, "900 K": -296}, "undoped_seebeck_coefficient_with_scattering_by_density_of_states_microvolt_per_K": {"600 K": -659, "900 K": -430}, "undoped_seebeck_coefficient_by_axis_microvolt_per_K": {"best conducting": {"600 K": -435, "900 K": -279}, "second": {"600 K": -468, "900 K": -301}, "third": {"600 K": -491, "900 K": -313}}, "undoped_conductivity_over_relaxation_time_1e18_per_ohm_m_s": {"600 K": 0.0013, "900 K": 0.033}, "undoped_conductivity_over_relaxation_time_by_axis_1e18_per_ohm_m_s": {"best conducting": {"600 K": 0.0014, "900 K": 0.036}, "second": {"600 K": 0.0013, "900 K": 0.033}, "third": {"600 K": 0.0012, "900 K": 0.029}}, "undoped_carriers_of_each_sign_per_cm3": {"600 K": 3600000000000000.0, "900 K": 1.1e+17}, "fermi_level_below_the_valence_band_top_eV": {"300 K": [-0.05, 0.02, 0.12, 0.35], "600 K": [-0.18, -0.06, 0.09, 0.33], "900 K": [-0.34, -0.16, 0.03, 0.31]}, "conductivity_mass_in_electron_masses": {"300 K": [0.42, 0.45, 0.52, 0.65], "600 K": [0.51, 0.52, 0.55, 0.67], "900 K": [0.57, 0.58, 0.6, 0.71]}, "seebeck_mass_in_electron_masses": {"300 K": [0.54, 0.62, 0.87, 1.5], "600 K": [0.85, 0.87, 1.0, 1.5], "900 K": [1.1, 1.1, 1.2, 1.5]}, "highest_power_factor_over_relaxation_time_1e10_W_per_m_K2_s": {"300 K": 8.4, "600 K": 30, "900 K": 54}, "doping_at_that_power_factor_per_cm3": {"300 K": 1e+21, "600 K": 1e+21, "900 K": 9e+20}, "seebeck_coefficient_at_that_power_factor_microvolt_per_K": {"300 K": 44, "600 K": 84, "900 K": 121}, "with_a_coefficient_of_at_least_100_microvolt_per_K": {"highest_power_factor_over_relaxation_time_1e10_W_per_m_K2_s": {"300 K": 6.8, "600 K": 29}, "doping_at_that_power_factor_per_cm3": {"300 K": 1e+20, "600 K": 7e+20}, "seebeck_coefficient_at_that_power_factor_microvolt_per_K": {"300 K": 100, "600 K": 100}}, "gap_of_these_bands_eV": 0.79}, "ground_state": {"method": "r²SCAN+rVV10", "program": "dft", "energy_above_hull_meV_per_atom": 25, "magnetic_order": "none"}, "notes_on_the_results": {"notes": ["The bands are r²SCAN's, corrected by a fit to HSE06's own levels at 50 k-points. Near the edges the fit misses a point that is left out of it by about 2 meV, on average.", "The bands have a gap of 0.79 eV, against a gap of 0.44 eV in r²SCAN with spin–orbit coupling. HSE06 was made self-consistent on a thin k-mesh, which can widen a narrow gap by about 0.05 eV.", "Within 0.3 eV of their top, the valence bands have maxima at Γ (one valley) and at Γ (one valley, in one spin–orbit branch, 0.07 eV lower). Where the coupling parts the spins, a valley that is named for a point may lie beside it.", "The undoped crystal's own electrons and holes change the coefficient by 10 μV/K or more up to 10¹⁸ per cm³ at 900 K, and the second set's often at heavier doping and lower temperature too. Those values hang on the gap, and on giving electrons and holes the same relaxation time.", "The undoped values hang on the gap, and the coefficient above all on the assumption that electrons and holes have the same relaxation time. At 600 K they hold only for a perfect crystal, since a real one's defects can outnumber so few carriers. At 300 K the gap is too wide for the sums to give them.", "The highest power factor is sought among the dopings of 10¹⁷ to 10²¹ per cm³ that give the coefficient the carriers' own sign, and leave the Fermi level within 0.5 eV of the gap. At 300 and 600 K it is still rising at one of those limits. At 300 and 600 K its coefficient is under 100 μV/K in size, so the carriers' own conduction of heat would leave a poor thermoelectric.", "The remaining notes are on the crystal's structure and ground state.", "In r²SCAN+rVV10, a gap as narrow as this crystal's is often half the real one, or less."]}, "run_times": {"this_property": ["r²SCAN single point, 2 runs (8 atoms): 21 s (50 k-points) and 29 s (200 k-points) on 4 vCPUs.", "r²SCAN single point with band energies, 2 runs (8 atoms, 120 k-points): 11 s (bands at 5 k-points) and 71 s (bands at 180 k-points) on 4 vCPUs.", "r²SCAN+SOC single point with band energies, 8 runs (8 atoms, 96 k-points): from 16 s (bands at 4 k-points) to 45 s (bands at 83 k-points) on 16 vCPUs (AMD EPYC), summing to 4.1 min.", "Gaussian-process model of a hybrid's correction to the bands, 3 runs: 2 s each on 4 vCPUs (AMD EPYC), summing to 6 s.", "HSE06+SOC single point with band energies, 2 runs (8 atoms, 16 k-points, light settings): 4.1 min (bands at 19 k-points) and 4.4 min (bands at 24 k-points) on 16 vCPUs (AMD EPYC).", "BoltzTraP2, band interpolation and Boltzmann transport (8 atoms, 10 bands, 369 irreducible k-points): 17 s on 4 vCPUs (AMD EPYC).", "BoltzTraP2, band interpolation and search for valleys (8 atoms, 10 bands, 369 irreducible k-points): 17 s on 4 vCPUs (AMD EPYC).", "Together these used 3.5 vCPU-hours."]}}